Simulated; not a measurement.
{"formula": "TiPtGa", "space_group": "Cm", "property": "relaxed structure and formation energy", "method": {"name": "r²SCAN", "program": "dft", "known_error": "On alloys and other crystals with few anions or none in our tests, it missed measured formation enthalpies by 0.05 eV per atom and volumes by 1.5% on average. Its competing phases and elements may have used any of our builds. Put on one zero, their energies agreed within 0.13 meV per atom in nine of ten, but about one magnetic run in fifty ended in another state."}, "notes": ["A learned potential took the relaxation's first steps, and DFT finished it. No distortion of lower symmetry was looked for, except any that an order of spins or orbitals brings, so the crystal may be unstable against one.", "The values with spin–orbit coupling rest on a further run, with no atom moved. All the others leave it out.", "The hull is built from a list of measured and predicted phases of these elements, in the same method. Most of those were relaxed by a learned potential and then loosely by DFT, which in a few left the potential's cell as it was.", "In our tests the cohesive energies of 22 transition metals missed by 0.4 eV per atom on average, and a compound carries its elements' errors in proportion.", "A label such as Ti1 counts that element's sites, in the structure's order.", "The formation energy is relative to ω-Ti (lower in r²SCAN than its usual form), fcc Pt and α-Ga.", "In an intermetallic compound, boride, carbide or silicide of a transition metal, the gap in r²SCAN can be too wide as well as too narrow."], "caution": "Some of these results are doubtful; see the notes after them.", "structure": {"cell": {"a": 7.459, "b": 4.39, "c": 7.166, "beta": 119.65}, "sites": [["Ti", "2a", 0, 0, 0], ["Ti", "2a", 0.0955, 0, 0.5068], ["Pt", "2a", 0.2926, 0, 0.9114], ["Pt", "2a", 0.3539, 0, 0.3571], ["Ga", "2a", 0.5608, 0, 0.7706], ["Ga", "2a", 0.6536, 0, 0.2804]], "relaxed_in": "r²SCAN", "before_relaxation": {"source": "a calculated one from the Alexandria database", "space_group": "Cm", "cell": {"a": 7.509, "b": 4.423, "c": 7.169, "beta": 119.36}, "sites": [["Ti", "2a", 0, 0, 0], ["Ti", "2a", 0.0973, 0, 0.5043], ["Pt", "2a", 0.2931, 0, 0.91], ["Pt", "2a", 0.3568, 0, 0.355], ["Ga", "2a", 0.5628, 0, 0.77], ["Ga", "2a", 0.658, 0, 0.2785]]}}, "values": {"formation_energy_eV_per_atom": -0.888, "energy_above_hull_meV_per_atom": 22, "cohesive_energy_eV_per_atom": 5.29, "band_gap_eV": 0.39, "gap_is_direct": false, "least_direct_gap_eV": 0.59, "density_g_per_cm3": 10.18, "volume_Å3_per_atom": 16.99, "magnetic_order": "none", "formation_energy_with_spin_orbit_eV_per_atom": -0.885, "band_gap_with_spin_orbit_eV": 0.35, "least_direct_gap_with_spin_orbit_eV": 0.58, "dimensions_of_bonding": 3, "is_polar": true, "nearest_neighbours_Å": {"Ti–Pt": 2.52, "Pt–Ga": 2.55}, "neighbours": {"Ti1": "4 Pt (1 at 2.56, 2 at 2.58 and 1 at 2.61 Å), 5 Ga (2 at 2.81, 1 at 2.85 and 2 at 2.91 Å) and 1 Ti at 3.34 Å", "Ti2": "4 Pt (1 at 2.52, 1 at 2.63 and 2 at 2.70 Å), 6 Ga at 2.86 to 3.02 Å and 1 Ti at 3.34 Å", "Pt1": "4 Ti (1 at 2.52, 1 at 2.56 and 2 at 2.58 Å), 4 Ga (1 at 2.65, 2 at 2.66 and 1 at 2.68 Å) and 1 Pt at 2.99 Å", "Pt2": "4 Ga (1 at 2.55, 2 at 2.56 and 1 at 2.58 Å), 4 Ti (1 at 2.61, 1 at 2.63 and 2 at 2.70 Å) and 1 Pt at 2.99 Å", "Ga1": "4 Pt (1 at 2.58, 1 at 2.65 and 2 at 2.66 Å) and 6 Ti at 2.85 to 3.02 Å", "Ga2": "4 Pt (1 at 2.55, 2 at 2.56 and 1 at 2.68 Å) and 5 Ti (2 at 2.81, 1 at 2.86 and 2 at 2.89 Å)"}, "shortest_distances_of_other_pairs_Å": {"Ga–Ga": 3.36}, "lowest_mixture_of_other_formulas": [{"formula": "Ti3Pt2Ga4", "space_group": "C2/m", "share_of_atoms": 0.6, "formation_energy_eV_per_atom": -0.753, "structure_is_from": "Alexandria"}, {"formula": "Pt2TiGa", "space_group": "P6_3/mmc", "share_of_atoms": 0.267, "formation_energy_eV_per_atom": -0.897, "structure_is_from": "Alexandria"}, {"formula": "TiPt", "space_group": "P2_1/m", "share_of_atoms": 0.133, "formation_energy_eV_per_atom": -1.005, "structure_is_by_analogy": true}], "energy_above_that_mixture_meV_per_atom": -63}, "notes_on_the_results": {"notes": ["With a gap as narrow as this crystal's, r²SCAN can put the wrong valley lowest, as it does in Ge.", "The crystal lies 22 meV per atom above another structure of this formula, one built by analogy with a form of HfPtGa, in space group P-62c. That structure has a formation energy of −0.909 eV per atom and 15.8 Å³ per atom, and is listed with 18 atoms in its primitive cell. On its own mesh of k-points, that structure's gap is zero in r²SCAN.", "Another structure of this formula, one from the Materials Project in space group P6_3/mmc, lies 4 meV per atom below the crystal, which counts as a tie, and its volume is about 10% smaller.", "No moments survive from a start with parallel spins.", "The band gap is indirect, from the zone-boundary point k = (0, 0, 0.5) to a point near k = (0.44, 0.32, −0.58). The least direct gap lies at the zone-boundary point k = (0, 0, 0.5). Here k is in the reciprocal axes of the conventional cell."]}, "run_times": {"relaxation_and_ground_state": ["The learned potential PET-MAD, first guess at the structure, which DFT may not use (6 atoms): 10 s on 4 vCPUs (AMD EPYC).", "r²SCAN single point, 4 runs (6 atoms): from 9 s (120 k-points) to 30 s (384 k-points) on 4 vCPUs (Intel Xeon), summing to 75 s.", "r²SCAN relaxation (6 atoms, 196 k-points, 6 steps): 32 s on 4 vCPUs (Intel Xeon).", "r²SCAN single point with band energies, 2 runs (6 atoms, 245 k-points): 16 s (bands at 20 k-points) and 55 s (bands at 298 k-points) on 4 vCPUs (Intel Xeon).", "r²SCAN+SOC single point with band energies (6 atoms, 120 k-points, bands at 12 k-points): 32 s on 4 vCPUs (Intel Xeon).", "Together these used 15 vCPU-minutes."]}}